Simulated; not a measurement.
{"formula": "Sr2InTaO6", "space_group": "C2/m", "property": "point defect", "of": {"defect": "In on Sr's site"}, "method": {"name": "DD-RSH-CAM supercell at one k-point, with the atoms held where r²SCAN left them after a search in PBEsol, and corrected for its size", "program": "VASP 6.6.1, with our DFT code for the band gap and the permittivities, and pydefect 0.10.1 for the correction", "known_error": "This sort of defect wasn't checked systematically, but donors' levels deeper than 0.1 eV were 0.4 eV from measured ones on average, and anion vacancies' 0.2 eV."}, "notes": ["Charges from +1 to −3 were calculated, in a supercell of 60 atoms whose images lie 9.9 Å apart. There, at one mean-value k-point, away from Γ, VASP relaxed 19 defect structures with PBEsol, and then, with r²SCAN, the best at each charge that the defect held. A relaxation stops, often at its first step in the second functional, once it is predicted to gain under 4 meV more in the first or 8 meV in the second, and that gain is counted. One that runs out of steps may have up to 50 meV left. The size correction (after Kumagai and Oba) uses a static permittivity of 18 to 32 by axis.", "Only the nearest neighbours are listed, so longer bonds may be left out.", "The remaining notes are on the crystal's structure and ground state.", "In a wide-gap oxide of Ti, V, Nb, Ta, Mo or W, the gap in r²SCAN is typically 0 to 15% below the measured edge of absorption, by our tests."], "caution": "Some of these results are doubtful; see the notes after them.", "values": {"host_band_gap_eV": 7.11, "stable_charges": [1, -1, -3], "transition_levels": [{"charges": "+1/-1", "above_valence_band_eV": 4.14, "below_conduction_band_eV": 2.97}, {"charges": "-1/-3", "above_valence_band_eV": 5.92, "below_conduction_band_eV": 1.18}]}, "structure": {"cell": {"a": 9.923, "b": 5.746, "c": 5.785, "beta": 125.39}, "sites": [["Sr", "4i", 0.2495, 0, 0.7412], ["In", "2a", 0, 0, 0], ["Ta", "2d", 0, 0.5, 0.5], ["O", "4i", 0.261, 0, 0.1848], ["O", "8j", 0.0415, 0.2585, 0.3029]], "relaxed_in": "r²SCAN", "starting_structure": "a calculated one from the Materials Project"}, "ground_state": {"method": "r²SCAN", "program": "our DFT code", "energy_above_hull_meV_per_atom": 0, "magnetic_order": "none"}, "notes_on_the_results": {"notes": ["VASP then ran DD-RSH-CAM on five of the defect's structures and on the perfect cell, with the atoms held. Those are the states that were stable in r²SCAN or might become so, and the hybrid hasn't tested any other charge. The valence-band top is the perfect cell's highest level, moved by r²SCAN's step from its k-point to the true top, and the gap of 7.1 eV is DD-RSH-CAM's by our DFT code. These values leave out spin–orbit coupling, which narrows the ground state's gap by 0.02 eV. DD-RSH-CAM's share of exact exchange falls from 100% at short range to 24% at long range, which is the inverse of the crystal's electronic permittivity, and is half way between at 0.3 Å. Where a band edge is made of d levels whose shell isn't full, DD-RSH-CAM's gap can be far too wide: by 1 to 3 eV in the monoxides from MnO to NiO (Liu et al., 2020, J. Phys.: Condens. Matter 32, 015502). In our tests it is 0.7 eV too wide in TiO₂, whose shell is empty, and in LiCoO₂, whose cobalt has no moment, it is 6.5 eV where HSE06 gives 4.2.", "As the Fermi level rises through the gap, the defect's charge goes from +1 to −1, then −3. (+1/−1) lies 4.14 eV above the valence-band top and 2.97 eV below the conduction-band bottom. It takes more than one electron at once (negative U), and there the charge 0 lies 0.40 eV higher. (−1/−3) lies 5.92 eV above the valence-band top and 1.18 eV below the conduction-band bottom. It takes more than one electron at once (negative U), and there the charge −2 lies 0.40 eV higher.", "Counting from the valence-band top, the study from r²SCAN's energies, in HSE06's gap of 5.7 eV, has (+1/−1) at 3.37 eV; (−1/−3) at 5.16 eV. That puts (+1/−1) 2.36 eV and (−1/−3) 0.56 eV below HSE06's conduction-band bottom.", "At a charge of +1, it has 5 O at 2.19 to 2.25 Å, where Sr had 7 O at 2.50 to 2.92 Å (of which 2 O are now 3.13 Å away). At a charge of −1, it has 9 O at 2.55 to 3.09 Å, where Sr had 9 O at 2.50 to 3.12 Å. At a charge of −3, it has 9 O at 2.73 to 3.14 Å and 1 In at 3.00 Å, where Sr had 9 O at 2.50 to 3.12 Å, and lies 0.3 Å off the site, and 4 O atoms have moved 0.6 to 0.8 Å away from the defect's site.", "Another form of this crystal is 4 meV per atom lower, so this one may be unstable to a distortion that this supercell can't hold."]}, "run_times": {"this_property": ["Our DFT code, r²SCAN DFPT permittivity and Born charges with their ground state (10 atoms, 4×4×4 k-mesh, further k-points of its own for the field's response): 10 s on 16 vCPUs (AMD EPYC).", "Our DFT code, RPA@r²SCAN dielectric matrix at one q-point with its ground state (10 atoms, 4 k-points, 1,207 empty bands, 150 eV screening cutoff): 14 s on 16 vCPUs (AMD EPYC).", "Our DFT code, DD-RSH-CAM single point (10 atoms, 48 k-points): 27 s on 16 vCPUs (AMD EPYC).", "Our DFT code, DD-RSH-CAM's screened stand-in single point with band energies (10 atoms, 48 k-points, bands at 4 k-points): 57 s on 16 vCPUs (AMD EPYC).", "Our DFT code, r²SCAN single point (10 atoms, 4×4×4 k-mesh): 10 s on 4 vCPUs (AMD EPYC).", "Our DFT code, HSE06 single point with band energies (10 atoms, 48 k-points, bands at 4 k-points): 37 s on 16 vCPUs (AMD EPYC).", "Our DFT code, r²SCAN single point with band energies (10 atoms, 5×5×5 k-mesh, bands at 4 k-points): 11 s on 4 vCPUs (AMD EPYC).", "Our DFT code, r²SCAN DFPT Γ-point phonons, permittivity and Born charges with their ground state (10 atoms, 4×4×4 k-mesh, further k-points of its own for the field's response): 16 s on 16 vCPUs (AMD EPYC).", "pydefect, finite-size charge corrections, 24 runs: 2 to 5 s each on 4 vCPUs, summing to 69 s.", "Its runs, timed or not, include those on the perfect crystal, and the semilocal search for the defect's structures."]}}